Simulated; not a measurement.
{"formula": "Y3Mg3PdAu2", "space_group": "P-62m", "property": "Bader charges", "method": {"name": "r²SCAN, with Bader's analysis of the density", "program": "our DFT code", "known_error": "In our tests on over 100 crystals, our DFT code's and VASP's mean charges of an element differed by 0.01 e in the median, and by about 0.3 e at most, in perchlorates, where our DFT code's match a calculation with all the electrons."}, "notes": ["A Bader charge is not an oxidation state: in a salt it's usually smaller, and in an alloy it also counts how the atoms share the space.", "Our own script averages the atoms' charges, and gives any maximum of the density on a bond between two like atoms of a non-metal or metalloid to those atoms.", "Electrons between the atoms, as in an electride, count as an atom's unless the density has a maximum there.", "The values leave out spin–orbit coupling."], "structure": {"cell": {"a": 7.555, "c": 4.068}, "sites": [["Y", "3f", 0.4105, 0, 0], ["Mg", "3g", 0.7594, 0, 0.5], ["Pd", "1a", 0, 0, 0], ["Au", "2d", "1/3", "2/3", 0.5]], "relaxed_in": "r²SCAN", "starting_structure": "a calculated one from the Open Quantum Materials Database"}, "values": {"mean_charges_e": {"Y": 1.64, "Mg": 1.36, "Pd": -3.42, "Au": -2.79}, "mean_basin_volumes_Å3": {"Y": 17.2, "Mg": 8.1, "Pd": 44.1, "Au": 40.5}}, "ground_state": {"method": "r²SCAN", "program": "our DFT code", "energy_above_hull_meV_per_atom": 1, "magnetic_order": "none"}, "run_times": {"this_property": ["Our DFT code, r²SCAN single point with Bader charges (9 atoms, 588 k-points): 32 s on 4 vCPUs (AMD EPYC)."]}}